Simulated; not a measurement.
{"formula": "Cs2SnBr6", "space_group": "Fm-3m", "property": "relaxed structure and ground state", "method": {"name": "SCAN", "program": "VASP 6.6.1", "in_general": "The crystal is relaxed with density functional theory in VASP, a plane-wave PAW code, using SCAN, a meta-GGA functional, with spin. DFT starts from a learned potential's guess (PET-MAD or PET-OMat) where that lies near the starting structure, and from the starting structure too where the guess goes far. A few collinear magnetic orders are tried wherever a moment survives, and the relaxation keeps the starting symmetry unless such an order lowers it. All this is at 0 K, for perfectly ordered crystals, without zero-point energy, spin–orbit coupling, a Hubbard U or long-range dispersion forces. VASP gives the energies, forces and stresses, and our own optimiser moves the atoms and the cell, with the stress corrected for the finite cutoff."}, "values": {"volume_Å3_per_atom": 36.13, "density_g_per_cm3": 4.41, "formation_energy_eV_per_atom": -1.408, "band_gap_eV": 1.74, "least_direct_gap_eV": 1.74, "magnetic_order": "none"}, "structure": {"cell": {"a": 10.916}, "sites": [["Cs", "8c", 0.25, 0.25, 0.25], ["Sn", "4a", 0, 0, 0], ["Br", "24e", 0.2405, 0, 0]], "relaxed_in": "SCAN", "starting_structure": "a calculated one from the Materials Project", "before_relaxation": {"space_group": "Fm-3m", "cell": {"a": 10.986}, "sites": [["Cs", "8c", 0.25, 0.25, 0.25], ["Sn", "4a", 0, 0, 0], ["Br", "24e", 0.2394, 0, 0]]}}, "notes_on_the_results": {"notes": ["Relaxed Cs₂SnBr₆: space group Fm-3m, 9 atoms in the primitive cell, 36.13 Å³ per atom, 4.41 g/cm³", "Neighbours: Cs has 12 Br at 3.86 Å [CsBr₁₂ cuboctahedron]. Sn has 6 Br at 2.63 Å [SnBr₆ octahedron]. Br has 1 Sn at 2.63 Å and 4 Cs at 3.86 Å.", "Formation energy: −1.408 eV per atom, from bcc Cs (space group Im-3m), grey Sn (space group Fd-3m) and solid Br₂ (space group Cmce).", "Magnetism: no moments survive from a start with parallel spins.", "Band gap (SCAN): 1.74 eV, direct, at Γ."]}, "run_times": {"this_calculation": ["VASP, SCAN single point (9 atoms, 16 k-points, spin-polarised, light settings): 3.3 min on 4 vCPUs (AMD EPYC).", "The learned potential PET-OMat, finite-difference Hessian to precondition DFT's relaxation, 2 runs (9 atoms): 10 to 14 s each on 4 vCPUs (AMD EPYC).", "VASP, SCAN relaxation (9 atoms, 16 k-points, 3 steps): 7.5 min on 4 vCPUs (AMD EPYC).", "VASP, SCAN relaxation (9 atoms, 4×4×4 k-mesh, 3 steps): 3.5 min on 16 vCPUs (Intel Xeon).", "VASP, SCAN single point with band energies (9 atoms, 3×3×3 k-mesh, bands at 22 k-points): 8.4 min on 4 vCPUs (AMD EPYC).", "Together these used 2.2 vCPU-hours."]}}